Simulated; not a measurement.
{"formula": "ZrVBr6", "space_group": "P-31m", "property": "magnetic ground state among collinear orders", "method": {"name": "r²SCAN+U+rVV10 (U = 1 eV on V)", "program": "dft", "known_error": "On oxides and halides with a U in our tests, it told rightly whether a magnet has a net moment or is an antiferromagnet in 158 of 184, missed measured ordered moments by 0.3 μB on average, and gave an order to 10 of 11 that really have none. Its competing phases and elements may have used any of our builds. Put on one zero, their energies agreed within 0.13 meV per atom in nine of ten, but about one magnetic run in fifty ended in another state."}, "notes": ["The moments are spins alone, and a site's is that within a sphere whose radius is about 0.4 of its atom's shortest bond.", "In our tests on five chlorides and bromides, the gap in r²SCAN with a U was up to 1.5 eV too narrow."], "caution": "Some of these results are doubtful; see the notes after them.", "structure": {"cell": {"a": 6.601, "c": 6.391}, "sites": [["Zr", "1a", 0, 0, 0], ["V", "1b", 0, 0, 0.5], ["Br", "6k", 0.317, 0, 0.251]], "relaxed_in": "r²SCAN+U+rVV10 (U = 1 eV on V)", "starting_structure": "a calculated one from the Open Quantum Materials Database"}, "values": {"magnetic_order": "antiferromagnetic", "kind_of_order_is_decided_in_this_method": true, "net_moment_μB_per_formula_unit": 0.0, "site_moments_μB": {"V": [2.47, -2.47]}, "list_of_orders": [{"order": "the ground state's order (spins opposed in all of the V–V pairs at 6.41 Å and none at 6.60 Å)", "energy_meV_per_magnetic_atom": -22}, {"order": "spins opposed in all of the V–V pairs at 6.41 Å and 2/3 at 6.60 Å", "energy_meV_per_magnetic_atom": -21}, {"order": "spins opposed in none of the V–V pairs at 6.41 Å and 2/3 at 6.60 Å", "energy_meV_per_magnetic_atom": -0.2}, {"order": "parallel spins", "energy_meV_per_magnetic_atom": 0}]}, "ground_state": {"method": "r²SCAN+U+rVV10", "program": "dft", "energy_above_hull_meV_per_atom": 17}, "notes_on_the_results": {"notes": ["By their coarse meshes of k-points, the list's energies can be several meV off.", "Spins are opposed in all of the V–V pairs at 6.39 Å and in none at 6.60 Å. The spins form alternating (001) layers, 6.4 Å apart. With its spins parallel, the net moment is 3.00 μB per formula unit, which counts the spin outside the spheres too.", "This is the lowest state found from five collinear starts. The list's distances and energies, per V, are from rougher runs with fewer k-points, on the structure relaxed from parallel spins. With the two compared states relaxed and with the full k-points, this state lies 22 meV per V below parallel spins. The list leaves out the state without moments, which lies at +2374."]}}